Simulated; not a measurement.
{"formula": "SrNi2(AsO4)2·2H2O", "space_group": "C2/m", "property": "refractive index and optical absorption", "method": {"name": "r²SCAN+U by independent particles, moved to HSE06's gap, without excitons, local fields, phonons or spin–orbit coupling", "program": "dft", "known_error": "We have no test on magnets, and in our tests on 54 other crystals with direct gaps over 1.2 eV, it missed the refractive index measured below the gap by 3% on average."}, "notes": ["In a magnet one shift for all transitions is crude, and those within an ion's own shell, which colour many such crystals, are missing.", "The onsets share the error of HSE06's gap. In our tests on 44 magnetic insulators of 3d metals, HSE06 missed the measured gap, mostly an edge of absorption, by 0.7 eV on average, and was usually too wide.", "The remaining notes are on the crystal's structure and ground state.", "In our tests on oxides of divalent Mn or Ni, the gap in r²SCAN with a U was mostly too narrow, by up to 1.8 eV.", "r²SCAN+U can choose the wrong magnetic order, or give one to a crystal that really has none."], "values": {"refractive_index_at_long_wavelengths": 1.76, "electronic_permittivity": 3.11, "refractive_index_at_589_nm": 1.78, "refractive_index_at_589_nm_by_polarisation": {"along b": 1.77, "at 27° from a": 1.78, "at 52° from c": 1.81}, "birefringence_at_long_wavelengths": 0.034, "birefringence_at_589_nm": 0.035, "abbe_number": 50, "onset_of_direct_absorption_at_1_per_μm_eV": 5.64, "onset_above_band_gap_eV": 0.64, "onset_of_direct_absorption_at_10_per_μm_eV": 6.28, "direct_absorption_at_589_nm_per_μm": 0, "efficiency_of_an_ideal_solar_cell_0.5_μm_thick_by_direct_absorption_percent": 0.0}, "structure": {"cell": {"a": 9.218, "b": 6.164, "c": 7.544, "beta": 114.37}, "sites": [["Sr", "2a", 0, 0, 0], ["Ni", "4f", 0.25, 0.25, 0.5], ["H", "4i", 0.0779, 0, 0.6312], ["H", "4i", 0.2502, 0, 0.7855], ["As", "4i", 0.416, 0, 0.2248], ["O", "4i", 0.1848, 0, 0.6363], ["O", "4i", 0.2832, 0, 0.9928], ["O", "4i", 0.2992, 0, 0.3525], ["O", "8j", 0.029, 0.2721, 0.2738]], "relaxed_in": "r²SCAN+U (U = 2.4 eV on Ni)", "starting_structure": "a calculated one from the Open Quantum Materials Database"}, "ground_state": {"method": "r²SCAN+U", "program": "dft", "energy_above_hull_meV_per_atom": 0, "magnetic_order": "antiferromagnetic"}, "notes_on_the_results": {"notes": ["Every transition is moved up by 1.15 eV, which makes the least direct gap 5.01 eV, as in HSE06. That is also its band gap.", "The transition across r²SCAN+U's least direct gap is forbidden or nearly so: its Kane energy 2|p|²/m is under 0.01 eV. The first transition at that point whose mean Kane energy is 1 eV or more lies 1.14 eV higher.", "Direct absorption that is under 1 per μm, but can still matter in a thick piece, begins at the least direct gap of 5.01 eV.", "Some polarisation reaches 1 per μm at 5.57 eV, and at 5.70 eV all of them do, a spread of 0.13 eV. The first polarisation lies nearly perpendicular to the bc plane and the last nearly perpendicular to the ab plane, 81° apart.", "Up to 12 eV, the mean ε₂, smoothed by 0.1 eV, has peaks of 2.3 at 7.6 eV and 3.0 at 10.9 eV."]}, "run_times": {"this_property": ["HSE06 single point with band energies (38 atoms, 18 k-points, bands at 7 k-points, spin-polarised): 67 s on 16 vCPUs (AMD EPYC).", "r²SCAN+U single point with independent-particle optics (38 atoms, 96 k-points, 48-point k-mesh for the optics, 264 bands, k·p interpolation between the k-points, spin-polarised): 99 s on 16 vCPUs (AMD EPYC).", "r²SCAN+U single point with independent-particle optics (38 atoms, 96 k-points, 1 k-point for the optics, 89 empty bands, spin-polarised): 3.1 min on 16 vCPUs (Intel Xeon).", "Together these used 94 vCPU-minutes."]}}